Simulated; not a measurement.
{"material": "amorphous Hf₀.₇Ga₀.₃O₁.₅₉N₀.₁₈ on GaN", "family": "amorphous insulators on GaN and silicon carbide", "design": {"channel": "GaN", "host": "Hf", "guest": "Ga", "share": 0.3, "nitrogen": 0.1}, "what": "one cell of amorphous Hf₀.₇Ga₀.₃O₁.₅₉N₀.₁₈", "formula": "Ga11Hf26N7O58", "method": "Quenched from the melt with the learned potential PET-MAD, which also gave the vibrations, and relaxed with its cell in r²SCAN (our DFT code). The gap with vibrations is from one snapshot, so its difference from the gap at rest is noisy. A gap is at Γ. It passes over one filled level for every 20 anions, and up to as many empty ones that are spread over fewer than ten atoms. The optical permittivity is from r²SCAN in VASP.", "check_against_measurements": {"summary": "Barriers for holes were compared with 18 photoemission values from three groups, mostly of simple oxides on GaN. A change of insulator within one group's values was 0.63 eV off, against 1.03 eV for predicting no change, but among the metal oxides alone it was hardly better than predicting no change. Barriers for electrons failed the same check (1.6 eV off, no better than no change), and oxynitrides, the interface's own dipole and the other properties are unchecked.", "properties": {"barrier for holes": {"bar": "missed, with an error in a change of 0.63 eV, where 0.5 was allowed and predicting no change gives 1.03", "least_change_taken_as_resolved": "0.65 eV"}}, "failed": {"barrier for electrons": "an error in a change of 1.63 eV, against a bar of 0.50 and 1.60 for predicting no change"}}, "known_limit": "Against 12 measured cases on GaN and SiC, ten of this method's conduction edges were within about 0.8 eV, as often high as low. MgO's was about 3 eV too low, and that of an oxide of Al and Ti 1.5 eV too high. So a change in the barrier for electrons between insulators was no better than predicting none.", "caveats": ["By our own rule, a cell is partly crystallised if its cations' strongest Bragg peak is over half a perfect crystal's. Glassy ones have 0.15 to 0.4 of it, and some lie between.", "The hybrid's gaps of these glasses can miss those of real films by about 2 eV either way. Silica's is 9.9 eV against a measured 8.9 (Afanas'ev and Stesmans, 2000), and MgO's barriers on GaN are 2.3 eV for holes and 0.1 for electrons, against a measured 1.2 and 2.8 (Supardan and colleagues, 2019)."], "quench_ps": 14.1, "partly_crystallised": false, "density_g_cm3": 8.436, "optical_permittivity_zz": 4.386, "gap_ev": {"r2scan": 3.975, "hse06": 4.984, "dielectric_dependent_pbe0": 5.529, "dielectric_dependent_pbe0_with_vibrations": 5.092}, "cations": {"Ga": {"anions_around": 4.091, "median_bond_angstrom": 1.878}, "Hf": {"anions_around": 6.577, "median_bond_angstrom": 2.132}}, "largest_force_left_ev_angstrom": 0.022, "structure_from_learned_potential": {"lattice_angstrom": [[10.818, 0.0, 0.0], [0.0, 10.818, 0.0], [0.0, 0.0, 10.818]], "sites_fractional": [["Ga", 0.669, 0.2195, 0.1646], ["Ga", 0.6325, 0.7877, 0.7881], ["O", 0.2066, 0.3252, 0.8862], ["Hf", 0.8895, 0.534, 0.7489], ["Hf", 0.5405, 0.3856, 0.441], ["O", 0.3054, 0.1739, 0.2852], ["O", 0.4597, 0.5917, 0.8761], ["Hf", 0.5727, 0.1602, 0.8568], ["O", 0.252, 0.0601, 0.673], ["O", 0.6601, 0.52, 0.3968], ["Ga", 0.8523, 0.2795, 0.9593], ["N", 0.1802, 0.0969, 0.0372], ["O", 0.1437, 0.2203, 0.5342], ["Hf", 0.0314, 0.362, 0.475], ["Hf", 0.0898, 0.4582, 0.9555], ["Hf", 0.8576, 0.0142, 0.8187], ["Hf", 0.622, 0.9215, 0.0581], ["O", 0.0314, 0.8198, 0.17], ["O", 0.7368, 0.3388, 0.0644], ["O", 0.6387, 0.369, 0.6055], ["Ga", 0.792, 0.5807, 0.3108], ["O", 0.4692, 0.8431, 0.7499], ["O", 0.696, 0.1385, 0.4586], ["O", 0.5492, 0.703, 0.2886], ["O", 0.5371, 0.3458, 0.8542], ["O", 0.5595, 0.2851, 0.2794], ["O", 0.7131, 0.5145, 0.8235], ["N", 0.3832, 0.4749, 0.3204], ["Ga", 0.5938, 0.0254, 0.5387], ["O", 0.1686, 0.4844, 0.5273], ["Hf", 0.3052, 0.1413, 0.4818], ["Hf", 0.5404, 0.4951, 0.7183], ["N", 0.0287, 0.5693, 0.1118], ["Hf", 0.1863, 0.6718, 0.1402], ["Hf", 0.6035, 0.6913, 0.4769], ["O", 0.3786, 0.7143, 0.1292], ["O", 0.8523, 0.0514, 0.6341], ["O", 0.0153, 0.3098, 0.0827], ["N", 0.0915, 0.5723, 0.7994], ["Hf", 0.7731, 0.2336, 0.6187], ["Hf", 0.0687, 0.7712, 0.8199], ["O", 0.7999, 0.8833, 0.1182], ["O", 0.9422, 0.9454, 0.4341], ["O", 0.1086, 0.3302, 0.2976], ["Hf", 0.364, 0.0782, 0.0958], ["O", 0.3901, 0.1309, 0.8868], ["O", 0.6804, 0.0011, 0.8967], ["O", 0.1877, 0.9616, 0.4833], ["O", 0.9343, 0.3974, 0.8752], ["O", 0.7913, 0.7141, 0.4208], ["Hf", 0.205, 0.1427, 0.8537], ["O", 0.2709, 0.9459, 0.225], ["Hf", 0.1188, 0.8971, 0.3232], ["Hf", 0.2991, 0.604, 0.4515], ["O", 0.5135, 0.4809, 0.0795], ["O", 0.9015, 0.6681, 0.896], ["Hf", 0.8951, 0.7154, 0.0706], ["O", 0.9234, 0.2014, 0.4779], ["N", 0.7662, 0.6044, 0.1419], ["Ga", 0.8435, 0.0864, 0.3768], ["O", 0.9711, 0.8972, 0.9332], ["O", 0.0331, 0.1161, 0.7735], ["O", 0.7715, 0.2123, 0.808], ["O", 0.5695, 0.1247, 0.0579], ["O", 0.9025, 0.3878, 0.6194], ["O", 0.4272, 0.9245, 0.0027], ["O", 0.4699, 0.5408, 0.5387], ["Ga", 0.4642, 0.579, 0.2057], ["Hf", 0.4088, 0.8338, 0.2887], ["Hf", 0.0484, 0.06, 0.5947], ["Hf", 0.3798, 0.7712, 0.9177], ["O", 0.0199, 0.8846, 0.6734], ["O", 0.2565, 0.516, 0.04], ["O", 0.1893, 0.7535, 0.9785], ["O", 0.9184, 0.6681, 0.6298], ["N", 0.2163, 0.7234, 0.3286], ["O", 0.4207, 0.7711, 0.4715], ["O", 0.0426, 0.0655, 0.2528], ["O", 0.2434, 0.8481, 0.7956], ["O", 0.9136, 0.4627, 0.35], ["Hf", 0.3265, 0.876, 0.6294], ["Ga", 0.3871, 0.3223, 0.2395], ["Ga", 0.9965, 0.4293, 0.2059], ["Hf", 0.8532, 0.8276, 0.5675], ["O", 0.2591, 0.6907, 0.618], ["O", 0.5222, 0.9572, 0.2199], ["O", 0.368, 0.2779, 0.0795], ["O", 0.6238, 0.6623, 0.6643], ["N", 0.6157, 0.7541, 0.9615], ["O", 0.6646, 0.8729, 0.5232], ["Hf", 0.6531, 0.566, 0.9933], ["Ga", 0.2164, 0.5344, 0.691], ["O", 0.8914, 0.1163, 0.9812], ["O", 0.4142, 0.2742, 0.5137], ["Ga", 0.13, 0.1998, 0.1765], ["O", 0.352, 0.4463, 0.7397], ["Hf", 0.3793, 0.4115, 0.939], ["Hf", 0.947, 0.9986, 0.1035], ["O", 0.8016, 0.1134, 0.2154], ["O", 0.5986, 0.1207, 0.6785], ["O", 0.4299, 0.0012, 0.5031], ["O", 0.782, 0.8523, 0.7435]]}, "structure_after_r2scan": {"lattice_angstrom": [[10.84, 0.234, 0.031], [0.234, 10.739, -0.064], [0.031, -0.064, 10.885]], "sites_fractional": [["Ga", 0.6648, 0.2219, 0.1599], ["Ga", 0.6362, 0.7847, 0.7874], ["O", 0.1963, 0.3256, 0.8861], ["Hf", 0.8888, 0.5373, 0.7458], ["Hf", 0.5425, 0.3837, 0.4441], ["O", 0.3248, 0.1662, 0.2974], ["O", 0.4567, 0.595, 0.873], ["Hf", 0.5819, 0.1704, 0.8604], ["O", 0.2562, 0.0581, 0.6749], ["O", 0.6638, 0.5146, 0.4022], ["Ga", 0.8603, 0.2819, 0.9591], ["N", 0.191, 0.097, 0.0346], ["O", 0.143, 0.2206, 0.5394], ["Hf", 0.031, 0.3621, 0.4755], ["Hf", 0.0852, 0.4678, 0.9514], ["Hf", 0.8606, 0.0133, 0.8186], ["Hf", 0.6169, 0.9185, 0.0523], ["O", 0.0282, 0.8195, 0.1701], ["O", 0.7277, 0.3355, 0.0525], ["O", 0.6382, 0.3679, 0.6079], ["Ga", 0.7865, 0.5769, 0.3079], ["O", 0.4711, 0.8436, 0.7495], ["O", 0.6959, 0.1417, 0.4635], ["O", 0.5462, 0.6954, 0.2904], ["O", 0.5516, 0.3605, 0.8632], ["O", 0.5605, 0.2891, 0.2789], ["O", 0.7161, 0.5187, 0.8196], ["N", 0.3821, 0.4769, 0.3223], ["Ga", 0.5958, 0.0298, 0.545], ["O", 0.1679, 0.4846, 0.5236], ["Hf", 0.3097, 0.1443, 0.4864], ["Hf", 0.5382, 0.4989, 0.7202], ["N", 0.0314, 0.5718, 0.1171], ["Hf", 0.188, 0.6729, 0.1375], ["Hf", 0.6033, 0.6908, 0.4783], ["O", 0.3799, 0.7157, 0.1266], ["O", 0.857, 0.0514, 0.6341], ["O", 0.0049, 0.3136, 0.0814], ["N", 0.0917, 0.5734, 0.7937], ["Hf", 0.7775, 0.2355, 0.6211], ["Hf", 0.0754, 0.773, 0.8223], ["O", 0.7909, 0.8787, 0.1205], ["O", 0.9409, 0.9431, 0.4293], ["O", 0.1133, 0.3211, 0.2934], ["Hf", 0.3659, 0.0781, 0.1139], ["O", 0.3961, 0.1781, 0.8708], ["O", 0.6859, 0.0042, 0.9018], ["O", 0.1882, 0.963, 0.4823], ["O", 0.9354, 0.3993, 0.872], ["O", 0.7874, 0.714, 0.4149], ["Hf", 0.211, 0.1428, 0.8533], ["O", 0.2669, 0.9477, 0.2274], ["Hf", 0.1153, 0.8999, 0.3233], ["Hf", 0.2959, 0.6054, 0.4529], ["O", 0.5074, 0.4755, 0.0771], ["O", 0.908, 0.6633, 0.9003], ["Hf", 0.8888, 0.7086, 0.0734], ["O", 0.9251, 0.201, 0.4756], ["N", 0.7633, 0.5944, 0.1381], ["Ga", 0.8426, 0.0895, 0.3769], ["O", 0.9668, 0.8941, 0.9339], ["O", 0.0375, 0.1138, 0.7763], ["O", 0.7776, 0.2141, 0.8086], ["O", 0.5631, 0.1268, 0.0599], ["O", 0.9046, 0.3871, 0.6194], ["O", 0.4248, 0.9369, 0.9935], ["O", 0.4688, 0.5421, 0.5403], ["Ga", 0.463, 0.574, 0.2058], ["Hf", 0.4053, 0.831, 0.2898], ["Hf", 0.0519, 0.059, 0.5983], ["Hf", 0.3827, 0.7736, 0.918], ["O", 0.0204, 0.881, 0.674], ["O", 0.2547, 0.5137, 0.0326], ["O", 0.1912, 0.7535, 0.9772], ["O", 0.9147, 0.663, 0.6201], ["N", 0.2179, 0.726, 0.326], ["O", 0.4178, 0.7722, 0.4724], ["O", 0.0354, 0.0665, 0.2448], ["O", 0.2448, 0.8508, 0.7971], ["O", 0.9164, 0.4624, 0.35], ["Hf", 0.3301, 0.875, 0.6311], ["Ga", 0.3819, 0.3211, 0.2477], ["Ga", 0.0044, 0.432, 0.2086], ["Hf", 0.8529, 0.8266, 0.5636], ["O", 0.2593, 0.6896, 0.6212], ["O", 0.5137, 0.9517, 0.2143], ["O", 0.3578, 0.2774, 0.0897], ["O", 0.6254, 0.6605, 0.6619], ["N", 0.6144, 0.75, 0.9583], ["O", 0.6638, 0.8723, 0.5259], ["Hf", 0.6496, 0.5478, 0.9918], ["Ga", 0.2192, 0.5302, 0.6885], ["O", 0.8941, 0.1157, 0.9832], ["O", 0.4157, 0.2767, 0.515], ["Ga", 0.1162, 0.1969, 0.1622], ["O", 0.3544, 0.439, 0.741], ["Hf", 0.3755, 0.3935, 0.9368], ["Hf", 0.933, 0.9923, 0.1069], ["O", 0.796, 0.1133, 0.2165], ["O", 0.6058, 0.1231, 0.6849], ["O", 0.4342, 0.002, 0.5112], ["O", 0.7817, 0.8531, 0.741]]}, "run_times": ["r²SCAN and HSE06 on the channel's crystal in our DFT code (4 atoms): 11 s on 16 vCPUs (Intel Xeon).", "melt, quench and vibrations of the glass with PET-MAD, 6 runs (102 atoms): 1,981 to 2,552 s each on 4 vCPUs (AMD EPYC).", "r²SCAN relaxation of the glass in our DFT code, 6 runs (102 atoms): 230 to 634 s each on 16 vCPUs (AMD EPYC, Intel Xeon).", "levels of the glass in our DFT code, once with HSE06 and twice with dielectric-dependent PBE0, 6 runs (102 atoms): 392 to 996 s each on 16 vCPUs (AMD EPYC, Intel Xeon).", "melt and quench of the insulator on the channel with PET-MAD, 10 runs (287 atoms): 788 to 1,872 s each on 16 vCPUs (AMD EPYC, Intel Xeon).", "r²SCAN relaxation of the stack in our DFT code, 10 runs (377 atoms): 470 to 1,149 s each on 16 vCPUs (AMD EPYC, Intel Xeon)."]}